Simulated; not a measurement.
{"formula": "IrO2", "space_group": "P4_2/mnm", "property": "core-level shift in X-ray photoemission", "of": {"line": "Ir 4f", "reference": "iridium, in space group 225"}, "method": {"name": "r²SCAN without spin–orbit coupling, with a core electron lifted to the Fermi level on one atom in a supercell of 48 atoms, and the valence electrons relaxed (ΔSCF). Our own script subtracts the reference crystal's result", "program": "VASP 6.6.1", "known_error": "In our tests on 43 lines of metals it missed the measured shifts by 0.3 eV on average, and Pd's and Pt's in intermetallics were about 0.6 too high."}, "notes": ["A positive shift is a higher binding energy than the reference's. The initial-state part is from the level's depth in the ground state, and the screening part is positive where the hole is screened less well than in the reference. Satellites, vibrations and surfaces are left out.", "The level's depth is from the crystal's own cell, and the screening part from two runs of the supercell with the same settings, with the hole and without. There the hole's atom is a species of its own, and the others may have softer PAW files.", "The reference was calculated at its measured structure."], "structure": {"cell": {"a": 4.487, "c": 3.162}, "sites": [["Ir", "2a", 0, 0, 0], ["O", "4f", 0.3087, 0.3087, 0]], "relaxed_in": "r²SCAN", "starting_structure": "a measured one from the Crystallography Open Database"}, "values": {"binding_energy_from_the_fermi_level_eV": 61.61, "binding_energy_shift_eV": 0.81, "initial_state_part_eV": 0.59, "screening_part_eV": 0.22, "counted_from": "the Fermi level", "reference_counted_from": "the Fermi level"}, "measured": ["The measured binding energy of the core level of its Ir atoms is 61.8 eV, for the 4f7/2 line, counted from the Fermi level, by Al Kα x-ray photoemission, on a polycrystal (Patil et al., arXiv:2109.12330, 2021)."], "ground_state": {"method": "r²SCAN", "program": "our DFT code", "energy_above_hull_meV_per_atom": 0, "magnetic_order": "none"}, "run_times": {"this_property": ["VASP, r²SCAN ground state with its core levels, 2 runs: 13 s (1 atom, 24×24×24 k-mesh) and 36 s (6 atoms, 1,408 k-points) on 16 vCPUs (AMD EPYC).", "VASP, r²SCAN ΔSCF core-level binding energy from a ground state and a core-hole run, 2 runs: 4.0 min (27 atoms, 4×4×4 k-mesh) and 10 min (48 atoms, 75 k-points) on 16 vCPUs (Intel Xeon).", "Together these used 4.1 vCPU-hours.", "Its runs, timed or not, include those on its reference."]}}